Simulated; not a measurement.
{"formula": "GeAs2O4", "space_group": "P2_1/c", "property": "point defect", "of": {"defect": "Ga on Ge's site"}, "method": {"name": "r²SCAN supercell at one k-point, searched from several starting structures in PBEsol, relaxed in VASP, given its energies by single points in our DFT code, corrected for its size, and set against HSE06's band edges", "program": "VASP 6.6.1 for the supercells' structures, with our DFT code for their energies, our DFT code for the band edges and the permittivity, and pydefect 0.10.1 for the correction", "known_error": "Twenty donors' levels were 0.15 eV from measured ones on average, but the seven deeper than 0.1 eV were 0.4 off and the worst 1.4; formation energies were 0.5 eV off for Schottky and Frenkel pairs, nearly all in halides, and a like calculation of neutral oxygen vacancies was 0.8 eV off. All those tests but the oxygen vacancies' had VASP's energies for the supercells, and not our DFT code's. The cells weren't relaxed again in our DFT code, which would usually change the energies only slightly. A capture's relaxation and emission peak are more sensitive to that."}, "notes": ["Charges from +1 to −1 were calculated, in a supercell of 84 atoms whose images lie 10.5 Å apart. There, at one mean-value k-point, away from Γ, VASP relaxed eight defect structures with PBEsol, and then, with r²SCAN, the best at each charge that the defect held. A relaxation stops, often at its first step in the second functional, once it is predicted to gain under 4 meV more in the first or 8 meV in the second, and that gain is counted. One that runs out of steps may have up to 50 meV left. The size correction (after Kumagai and Oba) uses a static permittivity of 7.8 to 16.6 by axis.", "The remaining notes are on the crystal's structure and ground state.", "The gap in r²SCAN is typically 20 to 30% too narrow, by our tests."], "caution": "Some of these results are doubtful; see the notes after them.", "values": {"host_band_gap_eV": 3.98, "stable_charges": [1, 0, -1], "transition_levels": [{"charges": "+1/0", "above_valence_band_eV": 1.58, "below_conduction_band_eV": 2.4}, {"charges": "0/-1", "above_valence_band_eV": 1.76, "below_conduction_band_eV": 2.22}], "formation_energy_with_fermi_level_at_valence_band_top_eV": {"+1": -0.64, "0": 0.94, "-1": 2.7}, "formation_energy_with_fermi_level_in_mid_gap_eV": 0.71, "growth_for_these_energies": {"favours_the_defect": "most", "chemical_potentials_from_elements_at_0_K_eV": {"Ga": -2.05, "Ge": -1.24}, "in_equilibrium_with": ["the phases into which the crystal would decompose, in its place", "elemental As", "solid As₂O₃ from the Materials Project", "solid GeO₂ from the Materials Project", "solid Ga₂O₃ from the Materials Project"]}, "unpaired_electrons": {"+1": 0, "0": 1, "-1": 0}, "capture_of_a_carrier": {"charge_before": 0, "captures": "electron", "zero_phonon_line_eV": 2.22, "relaxation_energy_eV": 1.38, "mean_phonon_energy_meV": 43, "huang_rhys_factor": 31.7, "classical_barrier_to_nonradiative_capture_eV": 0.13, "emission_peak_if_radiative_eV": 0.85, "emission_width_at_300_K_eV": 0.69}}, "structure": {"cell": {"a": 6.948, "b": 11.802, "c": 5.835, "beta": 110.27}, "sites": [["Ge", "4e", 0.0034, 0.1766, 0.4376], ["As", "4e", 0.2713, 0.5867, 0.7144], ["As", "4e", 0.3775, 0.1403, -0.0005], ["O", "4e", 0.1661, 0.703, 0.5212], ["O", "4e", 0.1737, 0.2269, 0.8097], ["O", "4e", 0.2173, 0.0172, 0.972], ["O", "4e", 0.4613, 0.1056, 0.7471]], "relaxed_in": "r²SCAN", "starting_structure": "a guess, made by putting other elements into another crystal's structure, and relaxing or resizing it with learned potentials"}, "ground_state": {"method": "r²SCAN", "program": "our DFT code", "energy_above_hull_meV_per_atom": 147, "magnetic_order": "none"}, "notes_on_the_results": {"notes": ["Aligned by the mean electrostatic potential, HSE06's valence-band top lies 0.36 eV below r²SCAN's, and its conduction-band bottom 0.37 eV above r²SCAN's, whose gap is 3.25 eV with the supercell's settings. Unless it is said below, a deep level stays put while those edges move, so its depth changes by that edge's shift.", "The formation energies and levels are from single points in our DFT code with r²SCAN, at the same k-point, on the structures that VASP relaxed: the perfect cell's and the defect's at charges of +1, 0 and −1. The elements' energies are our DFT code's too, as the chemical potentials are. The structures, the spins, the orbitals that decide which states count and the relaxation that follows a capture are VASP's. So are r²SCAN's own gap and band edges above, and the energy by which the perfect crystal traps a carrier, which therefore compares only roughly with the energies here.", "At a charge of −1, it has 4 O at 2.23 to 2.69 Å, where Ge had 4 O at 1.91 to 2.54 Å, and lies 0.3 Å off the site. At a charge of 0, with one unpaired electron and 59% of the atoms' spin on one Ga, it has 4 O at 1.94 to 2.25 Å, where Ge had 3 O at 1.91 to 2.17 Å. At a charge of +1, it has 4 O at 1.83 to 1.95 Å, where Ge had 3 O at 1.91 to 2.17 Å, and lies 0.7 Å off the site.", "These energies put the crystal 147 meV per atom above its competing phases of other formulas, so it is taken as level with them, which narrows the chemical potentials' range or fixes them.", "At a charge of 0 the defect can capture an electron from the conduction-band bottom, which frees 2.22 eV. The atoms then move, by 5.7 amu^½ Å in mass-weighted distance, and give 1.38 eV to phonons, so the emission peaks at 0.85 eV. Of that relaxation, 0.28 eV is the correction for the cell's size, mostly for the ions' polarisation beyond it. The motion and its forces are only those within the cell. By the forces that set off that motion, the phonons' mean energy is 43 meV, and so the Huang–Rhys factor is 32. That makes the band 0.58 eV wide at half its height in the cold, and 0.69 eV at 300 K. The two states' parabolas cross 0.13 eV up, which is the classical barrier to capture without light. Any error in HSE06's gap passes into these energies. Stiff modes rule the phonons' mean energy, so the Huang–Rhys factor is a lower bound. The electron is taken from its band's edge, though by this method it first traps itself in this crystal, by 1.01 eV, which would lower the zero-phonon line by as much. In our tests in GaN, this method's emission peaks were 0.15 to 0.9 eV too low.", "O₂ is taken as no richer than at 1000 K and 1 bar, and all else is at 0 K. With the Fermi level less than 0.64 eV above the valence-band top, or less than 1.28 eV below the conduction-band bottom, its energy is below zero, so it would form until it had pushed the Fermi level back. No growth is in equilibrium with so unstable a crystal. Its own atoms' chemical potentials are on average 0.15 eV higher than those that are used, and one element's may be many times that, which would shift the formation energies, but not the levels.", "The charge 0 is stable by only 0.09 eV, which is within this method's error, so it may not be stable at all. Only the nearest neighbours are listed, so longer bonds may be left out. HSE06 often makes so wide a gap too narrow, by a few tenths of an eV or, in the widest, by over 2 eV, so levels may lie further from one edge or both than is given, and one just inside the true gap may be missed. The edges' error also passes into the formation energies of charged states, and of those with a shallow or localised carrier."]}, "run_times": {"this_property": ["Our DFT code, r²SCAN single point (28 atoms, 24 k-points): 35 s on 4 vCPUs (Intel Xeon).", "Our DFT code, HSE06 single point with band energies (28 atoms, 12 k-points, bands at 4 k-points): 1.8 min on 16 vCPUs (AMD EPYC).", "Our DFT code, r²SCAN single point with band energies (28 atoms, 48 k-points, bands at 4 k-points): 14 s on 16 vCPUs (Intel Xeon).", "Our DFT code, r²SCAN DFPT Γ-point phonons, permittivity and Born charges with their ground state (28 atoms, 24 k-points, further k-points of its own for the field's response): 50 s on 16 vCPUs (AMD EPYC).", "pydefect, finite-size charge corrections, 9 runs: 2 to 5 s each on 4 vCPUs (Intel Xeon), summing to 27 s.", "Our DFT code, r²SCAN single point, 4 runs (84 atoms, 1 k-point): from 86 s (charged cell) to 3.7 min (spin-polarised) on 4 vCPUs (Intel Xeon), summing to 8.7 min.", "Its runs, timed or not, include those on the perfect crystal, and any on an element, but not those behind its hull of competing phases."]}}